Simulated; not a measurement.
{"formula": "Er5Ge3C", "space_group": "P6_3/mcm", "property": "surface energy and work function", "of": {"face": "(1 0 -1 0)", "terminations": ["Er, with Ge at 0.56 Å beneath it as cut", "Er, with ErGeC at 1.59 Å beneath it as cut"]}, "method": {"name": "r²SCAN on a slab", "program": "our DFT code", "known_error": "In our r²SCAN tests, work functions were 0.2 eV too low on average and up to 0.7 (37 faces of 16 crystals), and five elements' mean surface energies within 21% of measurement; compounds' are untested."}, "notes": ["The surface stress is rough: in our test on one face of a metal, it went from 0.8 to 1.9 N/m with the mesh and the thickness.", "The cut breaks 26.1 Er–Ge (2.97 to 3.58 Å) bonds per nm², for the two new faces together.", "The slab's two sides differ, so its energy and stress are their means, and any pair of numbers is in the order of the terminations.", "The slab is bare and stoichiometric. A learned potential (PET-OMat) chose its cut and starting positions, from which r²SCAN relaxed it, with its middle held. A reconstruction may have been missed, and no other thickness was tried.", "The remaining notes are on the crystal's structure and ground state.", "Er is calculated as trivalent, with its 4f electrons held in the core, so their moment and levels are left out. Its PAW file is pslibrary's, regenerated with an added f projector that was set by agreement with VASP."], "values": {"mean_surface_energy_J_per_m2": 1.4, "work_function_eV": [3.17, 2.65], "mean_tensile_surface_stress_averaged_over_directions_N_per_m": 0.6, "outer_atoms_move_out_from_slab_middle_A": [{"Er": -0.27}, {"Er": -0.13}]}, "structure": {"cell": {"a": 8.357, "c": 6.41}, "sites": [["Er", "4d", "1/3", "2/3", 0], ["Er", "6g", 0.2199, 0, 0.25], ["Ge", "6g", 0.5895, 0, 0.25], ["C", "2b", 0, 0, 0]], "relaxed_in": "r²SCAN", "starting_structure": "a calculated one from the Materials Project", "slab": {"atoms": 36, "thickness_A": 14.5, "surface_cell": {"a": 6.41, "b": 8.36, "gamma": 90.0}}}, "ground_state": {"method": "r²SCAN", "program": "our DFT code", "energy_above_hull_meV_per_atom": 15, "magnetic_order_without_4f_moments": "none"}, "notes_on_the_results": {"notes": ["Relaxing forms new Ge–Ge bonds of 2.61 Å."]}, "run_times": {"this_property": ["The learned potential PET-OMat, first guess at the structure, which DFT may not use (18 atoms): 8 s on 4 vCPUs (AMD EPYC).", "The learned potential PET-OMat, screening and relaxations of candidate slabs, 3 runs (at most 112 atoms): from 1.8 min (1 face) to 7.5 min (12 faces) on 16 vCPUs, summing to 13 min.", "Our DFT code, r²SCAN relaxation in a fixed cell (72 atoms, 15 k-points, cell with vacuum, 9 steps): 2.9 min on 16 vCPUs (AMD EPYC 9R45).", "Our DFT code, r²SCAN relaxation in a fixed cell (108 atoms, 12 k-points, cell with vacuum, 9 steps): 14 s on one H100 GPU.", "Our DFT code, r²SCAN single point, 2 runs (cell with vacuum): 8 s (72 atoms, 28 k-points) and 11 s (108 atoms, 24 k-points) on one H100 GPU.", "Our DFT code, r²SCAN single point, 2 runs: 3.3 min (18 atoms, 567 k-points) and 4.5 min (36 atoms, 308 k-points) on 4 vCPUs (Intel Xeon Platinum 8375C).", "Our DFT code, r²SCAN single point (36 atoms, 336 k-points): 1.7 min on 16 vCPUs (AMD EPYC).", "Our DFT code, r²SCAN relaxation in a fixed cell, 2 runs (cell with vacuum, 6 steps): 2.4 min (36 atoms, 30 k-points) and 6.0 min (54 atoms, 20 k-points) on 16 vCPUs (Intel Xeon).", "Our DFT code, r²SCAN single point, 3 runs: from 3.5 min (36 atoms, 63 k-points, cell with vacuum) to 6.0 min (54 atoms, 42 k-points, cell with vacuum) on 16 vCPUs (Intel Xeon), summing to 14 min.", "Together these used 11 vCPU-hours and 33 s of an H100.", "These runs were for 4 cuts of its faces together."]}}